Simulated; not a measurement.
{"formula": "CsAu2UI8", "space_group": "C2/m", "property": "Bader charges", "method": {"name": "r²SCAN+rVV10, with Bader's analysis of the density", "program": "our DFT code", "known_error": "In our tests on over 100 crystals, our DFT code's and VASP's mean charges of an element differed by 0.01 e in the median, and by about 0.3 e at most, in perchlorates, where our DFT code's match a calculation with all the electrons."}, "notes": ["Sites are numbered by element in the order of the structure's list, and are given only where an element's atoms differ by 0.05 e or more.", "A Bader charge is not an oxidation state: in a salt it's usually smaller, and in an alloy it also counts how the atoms share the space.", "Our own script averages the atoms' charges, and gives any maximum of the density on a bond between two like atoms of a non-metal or metalloid to those atoms.", "The values leave out spin–orbit coupling.", "The remaining notes are on the crystal's structure and ground state.", "A partly filled 5f shell has several states in r²SCAN, and a calculation can end in one that is up to 0.1 eV per atom above the lowest, with another gap and another ranking of the magnetic orders.", "The ground state's moments on uranium are the spins alone, without the orbital moments that spin–orbit coupling brings. The real moments on uranium, and their order, may be quite different, or they may vanish.", "r²SCAN puts the filled 5f levels of uranium too high and the empty ones too low, so the real gap may be much wider than r²SCAN's, as it was by 1.5 to 2 eV in our tests of three dioxides.", "r²SCAN+rVV10 can choose the wrong magnetic order, or give one to a crystal that really has none."], "caution": "The crystal's structure or ground state is in some doubt; see the notes after the results.", "values": {"mean_charges_e": {"Cs": 0.85, "Au": -0.02, "U": 1.96, "I": -0.35}, "charges_of_unlike_sites_e": {"I1": -0.22, "I2": -0.33, "I3": -0.41}, "mean_basin_volumes_Å3": {"Cs": 41.7, "Au": 29.8, "U": 20.3, "I": 46.6}}, "structure": {"cell": {"a": 12.028, "b": 8.165, "c": 10.498, "beta": 100.03}, "sites": [["Cs", "2a", 0, 0, 0], ["Au", "4i", 0.2611, 0, 0.7211], ["U", "2c", 0, 0, 0.5], ["I", "4i", 0.2434, 0, 0.4713], ["I", "4i", 0.3212, 0, 0.9683], ["I", "8j", 0.0267, 0.2555, 0.698]], "relaxed_in": "r²SCAN+rVV10", "starting_structure": "a calculated one from the Alexandria database"}, "ground_state": {"method": "r²SCAN+rVV10", "program": "our DFT code", "energy_above_hull_meV_per_atom": 58, "magnetic_order": "antiferromagnetic"}, "notes_on_the_results": {"notes": ["The basins leave out 3% of the cell, where the density is under 0.001 electrons per bohr³.", "The remaining notes are on the crystal's structure and ground state.", "The crystal's strongest bonds, judged by their lengths, formed chains before its relaxation, and now form a three-dimensional network.", "The ground state's band edges weren't searched for again with spin–orbit coupling, so its gap with that may be too wide."]}, "run_times": {"this_property": ["Our DFT code, r²SCAN+rVV10 single point with Bader charges (24 atoms, 64 k-points, spin-polarised): 8.9 min on 16 vCPUs (Intel Xeon)."]}}